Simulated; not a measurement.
{"formula": "FeGaAl", "space_group": "I4mm", "property": "optical response and colour of a metal", "method": {"name": "r²SCAN", "program": "dft", "known_error": "In our tests on 21 metals, its reflectance near 633 nm missed the measured one by 4 percentage points in the median, but by 19 to 28 in copper, TiN and AuAl₂, and in an earlier test by 38 in VN."}, "notes": ["The spectrum is that of independent particles, without local fields or spin–orbit coupling. The free electrons' damping isn't calculated, but taken as 0.1 eV. The transitions between bands are smeared by 0.1 eV, and their lifetimes, which would smooth peaks and dips, are left out.", "A reflectance is a flat surface's at normal incidence, and the colour is that of its mirror reflection in daylight. They and ε are means over polarisations. The film is free-standing and has that mean ε, and the sunlight is AM1.5G. The sphere is far smaller than the wavelength, and a value for a range is a mean over photon energy. The dip is the lowest clear local minimum from 390 to 750 nm, and its place is only rough.", "These are the figures of the magnetic order that is given, and can change much with that order. The plasma energy and colour can be far off if the moments are false. Its magnetic order, with its orbitals, has less symmetry than the structure, and so adds to any difference between polarisations. Domains, or warmth, would average that part out.", "The remaining notes are on the crystal's structure and ground state.", "r²SCAN puts the magnetic metals Cr, Fe and Co too low in energy beside many of their compounds, so one that has been made can seem unstable, most of all where that element is among its competing phases.", "r²SCAN can give a metal moments that are too large, or that the real one lacks, and can choose the wrong order."], "caution": "Some of these results are doubtful; see the notes after them.", "values": {"unscreened_plasma_energy_of_free_electrons_eV": null, "polarisation_of_plasmon_and_onset": "none, as they are those of the mean ε", "lowest_plasmon_eV": null, "interband_onset_eV": null, "reflectance_percent": {"450 nm": 54, "550 nm": 49, "633 nm": 52, "650 nm": 53}, "permittivity_at_633_nm": {"ε1": 15, "ε2": 22}, "dip_in_reflectance": {"wavelength_nm": 530, "reflectance_percent": 49}, "interband_ε2": {"0.5 eV": 4.8, "0.75 eV": 12, "1 eV": 21, "1.25 eV": 20, "1.5 eV": 19, "2 eV": 21, "3 eV": 25, "5 eV": 16}, "colour_CIELAB": {"L*": 76, "a*": 3, "b*": -4, "C*": 5}, "sunlight_absorbed_by_an_opaque_piece_percent": 48, "daylight_through_a_10_nm_film_percent": 19, "width_of_hyperbolic_range_eV": null, "absorption_of_a_small_sphere_in_water_um2_per_um3": {"400 to 700 nm": 6.9, "700 to 1350 nm": 2.3}, "mean_interband_ε2_from_800_to_2500_nm": 16}, "structure": {"cell": {"a": 3.069, "c": 8.237}, "sites": [["Fe", "2a", 0, 0, 0], ["Ga", "2a", 0, 0, 0.3421], ["Al", "2a", 0, 0, 0.6576]], "relaxed_in": "r²SCAN", "starting_structure": "a calculated one from the Alexandria database"}, "ground_state": {"method": "r²SCAN", "program": "dft", "energy_above_hull_meV_per_atom": 68, "magnetic_order": "antiferromagnetic"}, "notes_on_the_results": {"notes": ["In this method it is a semimetal, whose few free carriers depend on how the Fermi level is smeared. Their plasma energy comes out about 1.0 eV (1.0 across c and 0.8 along c), which is too rough to count as a value, and the plasmon gets none either.", "Up to 8 eV, the mean ε₂ of the transitions between bands has local peaks of 23 at 1.1 eV, 29 at 1.8 eV and 28 at 2.8 eV. It is already over 1 at 0.3 eV, the lowest energy that is looked at, so no onset is given.", "At 633 nm, depending on the polarisation, the reflectance runs from 49 to 55%, a contrast of 6 points.", "The absorption of a small sphere of it in water has no strong, clear peak between 0.5 and 5 eV, but rises to 33 μm² per μm³ by 5 eV. The sphere's plasmon needs ε₁ near −3.5 and a small ε₂.", "From 4.46 eV to 4.76 eV, ε₁ is negative for one polarisation and positive for another, and that is the widest of several such stretches. But to count as hyperbolic it has to be larger in size than ε₂ in both, and no such range is 0.05 eV wide. Within that stretch it comes nearest at 4.60 eV, where ε is −4.8 + 18i across c and 1.1 + 16i along c.", "The order of its spins splits polarisations that the structure makes alike, so its contrast between polarisations and any hyperbolic range may owe something to that order, and aren't given as values.", "The remaining notes are on the crystal's structure and ground state.", "In its magnetic order, a distortion strains the crystal by up to 0.3%, which is averaged out in the structure that is given."]}, "run_times": {"this_property": ["r²SCAN single point with independent-particle optics (6 atoms, 1,152 k-points, 288-point k-mesh for the optics, 69 bands, k·p interpolation between the k-points, spin-polarised): 82 s on 4 vCPUs (AMD EPYC)."]}}